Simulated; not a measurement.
{"formula": "Mg2AgSn", "space_group": "P2_1/m", "property": "electric field gradients and quadrupole couplings", "method": {"name": "r²SCAN", "program": "dft", "known_error": "In our tests on 74 crystals, 83 quadrupole couplings of various elements lay typically 10% from the measured ones, and within 25% four times in five, though small ones can be far off."}, "notes": ["The gradients are for atoms at rest. Vzz is the tensor's principal value of largest size. A coupling is the size of eQVzz/h, for the isotope's tabulated quadrupole moment Q (Stone, IAEA, INDC(NDS)-0833, 2021). A site's number counts its element's sites in the structure's order.", "Spin–orbit coupling is left out, which can move the gradients at and beside Sn. In our tests it moved some heavy elements' by next to nothing, and Bi's in Bi₂Se₃ by over half."], "caution": "Some of these results are doubtful; see the notes after them.", "values": {"sites": {"Mg1": {"Vzz_1e21_V_per_m2": 0.91, "asymmetry": 0.45, "Vzz_axis": "at 90° to its shortest bond (to Ag)", "isotope": "25Mg", "quadrupole_coupling_size_MHz": 4.37, "highest_NQR_line_MHz": 1.27}, "Mg2": {"Vzz_1e21_V_per_m2": 0.13, "asymmetry": 0.95, "Vzz_axis": "at 69° to its shortest bond (to Sn)", "isotope": "25Mg", "quadrupole_coupling_size_MHz": 0.647, "highest_NQR_line_MHz": 0.173}, "Ag": {"Vzz_1e21_V_per_m2": 4.6, "asymmetry": 0.05}, "Sn": {"Vzz_1e21_V_per_m2": 12.0, "asymmetry": 0.43}}}, "structure": {"cell": {"a": 5.699, "b": 4.564, "c": 6.953, "beta": 109.71}, "sites": [["Mg", "2e", 0.1497, 0.25, 0.4245], ["Mg", "2e", 0.2344, 0.25, 0.9113], ["Ag", "2e", 0.6321, 0.25, 0.3147], ["Sn", "2e", 0.6896, 0.25, 0.7826]], "relaxed_in": "r²SCAN", "starting_structure": "a calculated one from the Alexandria database"}, "ground_state": {"method": "r²SCAN", "program": "dft", "energy_above_hull_meV_per_atom": 75, "magnetic_order": "none"}, "notes_on_the_results": {"notes": ["At Mg2, a coarser mesh of k-points changes the gradient by 6%.", "At Ag and Sn, a coarser mesh of k-points may change the gradient by up to a quarter, or by 0.04 × 10²¹ V/m² where it is small.", "Where the asymmetry is near 1, Vzz's sign and axis say little."]}, "run_times": {"this_property": ["r²SCAN single point with electric field gradients, 2 runs (8 atoms): 23 s (1,080 k-points) and 28 s (2,288 k-points) on 16 vCPUs (Intel Xeon)."]}}